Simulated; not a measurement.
{"formula": "TaF5", "space_group": "Cc", "property": "Bader charges", "method": {"name": "r²SCAN+rVV10, with Bader's analysis of the density", "program": "our DFT code", "known_error": "In our tests on over 100 crystals, our DFT code's and VASP's mean charges of an element differed by 0.01 e in the median, and by about 0.3 e at most, in perchlorates, where our DFT code's match a calculation with all the electrons."}, "notes": ["A Bader charge is not an oxidation state: in a salt it's usually smaller, and in an alloy it also counts how the atoms share the space.", "Our own script averages the atoms' charges, and gives any maximum of the density on a bond between two like atoms of a non-metal or metalloid to those atoms.", "The values leave out spin–orbit coupling.", "The remaining notes are on the crystal's structure and ground state.", "The gap of a halide in r²SCAN+rVV10 is typically 25 to 35% too narrow, by our tests.", "With spin–orbit coupling a gap in r²SCAN+rVV10 is usually too narrow, so it needn't be nearer the real one than the gap without."], "caution": "The crystal's structure or ground state is in some doubt; see the notes after the results.", "values": {"mean_charges_e": {"Ta": 3.26, "F": -0.65}, "mean_basin_volumes_Å3": {"Ta": 9.1, "F": 14.0}}, "structure": {"cell": {"a": 9.406, "b": 4.786, "c": 7.748, "beta": 115.29}, "sites": [["Ta", "4a", 0, 0.024, 0], ["F", "4a", 0.0014, 0.1592, 0.7701], ["F", "4a", 0.0913, 0.3229, 0.5018], ["F", "4a", 0.1956, 0.1468, 0.1812], ["F", "4a", 0.3065, 0.3434, 0.9019], ["F", "4a", 0.4084, 0.1946, 0.5854]], "relaxed_in": "r²SCAN+rVV10", "starting_structure": "a calculated one from the Alexandria database"}, "ground_state": {"method": "r²SCAN+rVV10", "program": "our DFT code", "energy_above_hull_meV_per_atom": 69, "magnetic_order": "none"}, "notes_on_the_results": {"notes": ["The remaining notes are on the crystal's structure and ground state.", "The crystal's relaxation moved far from the starting structure.", "The crystal lies 69 meV per atom above another structure of this formula, a measured one (COD 1528377) in space group C2/m."]}, "run_times": {"this_property": ["Our DFT code, r²SCAN+rVV10 single point with Bader charges (12 atoms, 240 k-points): 19 s on 16 vCPUs (Intel Xeon)."]}}